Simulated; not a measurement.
{"material": "amorphous Si₃N₄", "defect": "interstitial Cl", "method": "These results are calculated by density functional theory, in the hybrid HSE06 unless a key names another functional. The film is modelled by 6 periodic cells, with no surface, which were chosen from 32 for a low energy, a wide gap and few dangling bonds. First learned NEP potentials quenched them from the melt at about 20 K/ps and a chosen density, with springs against gas molecules, and the learned PET-MAD-S 1.6 annealed those. r²SCAN then aged each by keeping whichever of over 100 local disturbances lowered it, and r²SCAN+rVV10 relaxed it to zero stress. Plain r²SCAN then relaxed its atoms once more. Each site is a random hollow of a cell. The film only relaxes about the defect, and isn't melted or annealed with it, so an impurity that was there during growth may be bonded otherwise. The search can move the defect by a bond or more, and to another place at each charge. Our plane-wave PAW DFT code relaxed each charge at fixed volume and spin, first in r²SCAN (500 eV) from distorted starts and from the neighbouring charges' structures, and then in HSE06 (450 eV) from the best of those, at Γ. Spin–orbit coupling and zero-point motion are left out. Charged cells have Kumagai and Oba's correction, and vertical levels that of Gake et al., both in our own code, with the film's dielectric constants from perturbation theory in r²SCAN, at Γ in one to three of its cells.", "known_error": "In our tests, mostly on vacancies, H and main-group guests in oxides and nitrides, a site's thermodynamic level in HSE06 moved by 0.05 eV in VASP at the same structures (root mean square), by 0.2 in a cell four times as large, and by 0.2 with 60% more starts, which moved a mean of six sites by 0.1. Most hardly moved, and a few by 1 eV or more. Those starts moved HSE06's vertical levels by 0.4 eV, and formation energies in both HSE06 and r²SCAN by 0.2, apart from two sites in Si₃N₄. Where we compared them, HSE06's gaps of such cells lay from about 1.5 eV under measured ones (SiO₂ and AlN) to about 1 over (Nb₂O₅), so whether a level near an edge is in a real film's gap isn't settled.", "check_against_measurements": "We found no measured level of an identified defect in an amorphous nitride. In HSE06, eleven vertical levels in amorphous oxides were 0.9 eV from measured absorption, photoemission and detrapping energies (root mean square), which misses our bar of 0.6, though an absorption also has the attraction that these leave out. The error in a change was 1.2 eV, against 2.1 for predicting none. HSE06's thermodynamic levels in two silicate glasses failed against redox potentials in melts: under 80% of pairs were in order, and changes were worse than predicting none. A melt compensates each charge and these cells don't, and the errors follow the defect's charge, by about 1 eV for each unit.", "definitions": "A level is the Fermi level at which two relaxed charges are equal in energy, whatever barrier lies between them. A vertical level keeps the atoms of its first charge, and has no attraction between electron and hole. Each method's edges are its own highest filled and lowest empty levels of the same cell with nothing added. They can be tail states, and they and the film's own traps can lie on the miscoordinated atoms that a fast quench leaves. U is the level at which a charge gains an electron less that at which it loses one. It is given only at sites where every carrier is on or beside the defect, so its mean needn't be the difference of the mean levels. A carrier counts as spread if under about half of it lies in a sphere of 15 atoms' volume. So small a cell can't hold a shallow, hydrogen-like state. A state with no unpaired electron is spin-restricted. Each method has its own state of each charge, which is the lowest that it found, except that one with a spread carrier has to be 0.7 eV lower to count, and one with a carrier trapped elsewhere 0.5 eV. Charges that weren't tried can be lower, as the film itself can trap further carriers. A bond is any contact within 0.45 Å of the covalent radii's sum that no third atom bridges at over 80°. Formation energies have the Fermi level at the method's own valence edge, and exchange atoms with Cl₂ molecules. They leave out what the glass itself gained, where undoing the defect shows a gain. An atom's spin or share is that in its Voronoi cell.", "charges_tried": ["+1", "0", "−1"], "site": "3 of 6", "place_angstrom": [8.43, 3.15, 9.17], "the_host_cells_atoms_by_number_of_bonds_in_r2scan": {"N": {"2": 2, "3": 58, "4": 4}, "Si": {"4": 46, "5": 2}}, "structure_before_relaxing_made_from_the_r2scan_host": {"lattice_angstrom": [[10.363, -0.041, -0.136], [-0.044, 10.863, -0.003], [-0.137, -0.004, 10.615]], "positions_angstrom": {"N1": [3.04, 2.51, 8.43], "N2": [-0.09, 9.05, 1.24], "N3": [1.96, 9.87, 6.26], "N4": [-0.07, 11.38, 4.75], "N5": [0.28, 3.41, 8.57], "N6": [6.81, 1.57, 6.49], "N7": [0.49, 6.35, 8.91], "N8": [5.92, 7.85, 3.99], "N9": [4.31, 0.57, 6.84], "N10": [3.05, 3.86, 4.14], "N11": [4.93, 1.54, 4.39], "N12": [10.06, 4.34, 0.41], "N13": [9.51, 6.53, 1.94], "N14": [2.11, 1.58, 4.83], "N15": [7.26, 5.48, 0.38], "N16": [8.99, 7.84, 4.51], "N17": [4.69, 0.67, 9.92], "N18": [4.78, 9.0, 10.05], "N19": [0.64, 0.8, 7.42], "N20": [9.69, 5.72, 6.24], "N21": [2.15, 7.24, 5.91], "N22": [6.83, 2.34, 9.8], "N23": [4.6, 6.34, 0.4], "N24": [0.63, 3.12, 2.92], "N25": [9.13, 1.8, 0.97], "N26": [2.05, 4.66, 6.71], "N27": [8.69, 7.51, 9.84], "N28": [7.23, 5.23, 6.66], "N29": [8.1, 3.93, 2.38], "N30": [4.66, 8.51, 6.81], "N31": [4.69, 3.41, 6.43], "N32": [3.4, 6.92, 8.5], "N33": [0.88, 5.75, 4.14], "N34": [4.54, 5.79, 5.53], "N35": [4.69, 3.61, 0.44], "N36": [1.81, 2.39, 0.62], "N37": [10.05, 8.76, 7.19], "N38": [7.55, 8.2, 1.79], "N39": [2.55, 10.18, 0.77], "N40": [6.65, 3.65, 4.76], "N41": [8.69, -0.62, 2.88], "N42": [6.31, 1.79, 1.8], "N43": [3.6, 1.41, 2.37], "N44": [8.1, 1.71, 3.92], "N45": [7.56, 7.81, 6.54], "N46": [8.73, 0.95, 8.56], "N47": [0.87, 8.62, 3.64], "N48": [9.04, 2.95, 6.47], "N49": [3.75, 7.38, 2.89], "N50": [0.96, 0.48, 2.42], "N51": [7.62, 5.99, 4.08], "N52": [3.59, 9.48, 4.52], "N53": [2.67, 10.45, 8.66], "N54": [5.63, 10.14, 2.57], "N55": [8.56, 5.0, 8.76], "N56": [6.17, 7.05, 8.76], "N57": [2.23, 7.42, 0.35], "N58": [7.39, 10.55, 0.2], "N59": [5.56, 5.2, 2.7], "N60": [2.22, 4.71, 9.71], "N61": [8.18, 10.38, 5.86], "N62": [0.71, 9.08, 9.41], "N63": [2.53, 4.99, 1.76], "N64": [6.62, 9.94, 8.14], "Si65": [9.86, 1.98, 7.73], "Si66": [3.51, 10.14, 10.1], "Si67": [7.54, 6.21, 9.46], "Si68": [3.42, 2.16, 3.93], "Si69": [7.61, 0.29, 7.33], "Si70": [-0.07, 7.1, 3.56], "Si71": [3.61, 1.02, 8.36], "Si72": [1.25, 0.56, 5.87], "Si73": [4.93, 6.43, 3.76], "Si74": [6.28, 8.32, 7.52], "Si75": [5.98, 10.22, 9.72], "Si76": [1.0, 5.84, 5.91], "Si77": [5.22, 0.94, 2.8], "Si78": [3.81, 9.92, 6.21], "Si79": [7.52, 7.58, 3.44], "Si80": [2.05, 8.69, 4.9], "Si81": [8.7, 0.21, 4.36], "Si82": [7.75, 2.52, 5.39], "Si83": [1.98, 3.71, 8.28], "Si84": [2.07, 6.41, 9.5], "Si85": [8.74, 4.54, 7.14], "Si86": [10.15, 4.77, 9.37], "Si87": [2.92, 3.82, 0.46], "Si88": [9.01, 7.86, 0.9], "Si89": [2.27, 0.89, 1.43], "Si90": [0.0, 9.91, 2.71], "Si91": [6.99, 4.6, 3.44], "Si92": [5.61, 5.08, 0.93], "Si93": [0.8, 1.6, 3.7], "Si94": [5.21, 1.77, 6.05], "Si95": [1.71, 4.5, 3.22], "Si96": [7.26, 9.9, 1.81], "Si97": [1.07, 9.98, 7.97], "Si98": [3.63, 7.11, 6.8], "Si99": [0.2, 2.86, 1.2], "Si100": [5.88, 4.57, 6.0], "Si101": [3.42, 4.32, 5.73], "Si102": [7.94, 2.22, 2.23], "Si103": [5.66, 2.2, 0.15], "Si104": [3.22, 6.58, 1.46], "Si105": [8.75, 5.05, 1.27], "Si106": [8.83, 8.81, 6.04], "Si107": [4.71, 7.31, 9.63], "Si108": [1.38, 8.93, 0.37], "Si109": [10.0, 7.84, 8.69], "Si110": [8.15, 6.4, 5.68], "Si111": [8.03, 1.26, 10.16], "Si112": [4.7, 8.87, 3.36], "Cl113": [8.43, 3.15, 9.17]}}, "gap_in_hse06_ev": 4.19, "gap_in_r2scan_ev": 3.3, "levels": [{"charges": "+1/0", "above_valence_edge_in_hse06_ev": 1.8, "below_conduction_edge_in_hse06_ev": 2.39, "above_valence_edge_in_r2scan_ev": 0.9, "notes_on_hse06": ["Here a carrier lies mainly on the film's atoms beyond the defect's first neighbours at charge 0, in a trap that the film has anyway or that the defect made."]}, {"charges": "0/−1", "above_valence_edge_in_hse06_ev": 1.05, "below_conduction_edge_in_hse06_ev": 3.13, "above_valence_edge_in_r2scan_ev": 0.54, "notes_on_hse06": ["Here a carrier lies mainly on the film's atoms beyond the defect's first neighbours at charge 0, in a trap that the film has anyway or that the defect made."]}, {"charges": "+1/−1", "above_valence_edge_in_hse06_ev": 1.43, "below_conduction_edge_in_hse06_ev": 2.76, "above_valence_edge_in_r2scan_ev": 0.72}], "states_in_hse06": [{"charge": "+1", "unpaired_electrons": 0, "carriers": "on or beside the defect", "lowest_of_the_charges_tried_at_fermi_levels": "below 1.43 eV", "formation_energy_in_hse06_ev": -0.93, "formation_energy_in_r2scan_ev": -0.43, "correction_included_in_hse06_ev": 0.4, "bonds_of_the_added_Cl": "N at 1.69 Å", "new_bonds_between_anions": ["N22–Cl113 at 1.69 Å"], "other_minima": [{"uncorrected_energy_over_this_in_hse06_ev": 1.13, "unpaired_electrons": 2, "carriers": "some trapped elsewhere in the film"}], "unpaired_electrons_tried_in_either_method": [0, 2], "starts": {"HSE06": 2, "r²SCAN": 28}, "largest_force_ev_per_angstrom": 0.023, "relaxed_positions_of_atoms_that_moved_over_0.15_angstrom": {"N22": [6.83, 2.42, 10.09], "Si103": [5.53, 2.13, 0.35], "Cl113": [6.25, 3.15, 8.68]}}, {"charge": "0", "unpaired_electrons": 1, "carriers": "some trapped elsewhere in the film", "formation_energy_in_hse06_ev": 0.87, "formation_energy_in_r2scan_ev": 0.47, "bonds_of_the_added_Cl": "Si at 2.10 Å", "atoms_with_most_spin": [{"atom": "N28", "spin": 0.6, "from_the_added_atom_angstrom": 2.8, "bonds": "Si at 1.73, Si at 1.78, Si at 1.78 Å"}, {"atom": "N40", "spin": 0.28, "from_the_added_atom_angstrom": 3.8, "bonds": "Si at 1.69, Si at 1.69, Si at 1.83 Å"}], "other_minima": [{"uncorrected_energy_over_this_in_hse06_ev": 0.07, "unpaired_electrons": 1}], "unpaired_electrons_tried_in_either_method": [1], "starts": {"HSE06": 2, "r²SCAN": 26}, "largest_force_ev_per_angstrom": 0.036, "relaxed_positions_of_atoms_that_moved_over_0.15_angstrom": {"N28": [7.38, 5.15, 6.5], "N31": [4.57, 3.26, 6.23], "N40": [6.71, 3.77, 4.95], "Si85": [8.92, 4.5, 7.12], "Si100": [5.79, 4.52, 6.35], "Cl113": [5.45, 4.49, 8.42]}}, {"charge": "−1", "unpaired_electrons": 0, "lowest_of_the_charges_tried_at_fermi_levels": "above 1.43 eV", "formation_energy_in_hse06_ev": 1.92, "formation_energy_in_r2scan_ev": 1.02, "correction_included_in_hse06_ev": 0.02, "bonds_of_the_added_Cl": "Si at 2.17 Å", "unpaired_electrons_tried_in_either_method": [0], "starts": {"HSE06": 1, "r²SCAN": 17}, "largest_force_ev_per_angstrom": 0.019, "relaxed_positions_of_atoms_that_moved_over_0.15_angstrom": {"N31": [4.57, 3.27, 6.23], "Si100": [5.84, 4.53, 6.29], "Cl113": [5.42, 4.5, 8.42]}}]}